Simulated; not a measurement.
{"formula": "La2ZnRhO6", "space_group": "P2_1/c", "property": "lattice thermal conductivity", "of": {"temperature_K": 600}, "method": {"name": "the phonons' Boltzmann equation with three-phonon, four-phonon and isotope scattering but none by electrons or spins, and wave-like tunnelling between branches, on forces from r²SCAN", "program": "The DFT code, phono3py 4.13 and FourPhonon 1.3, with our own scripts for the force constants", "known_error": "Our test against measurement left out runs that failed such a check."}, "notes": ["The supercells' electrons are smeared by 0.2 eV, which weakens any anomaly that comes from the Fermi surface.", "Wavevectors q are in the reciprocal axes of the conventional cell.", "The remaining notes are on the crystal's structure and ground state.", "r²SCAN can choose the wrong magnetic order, or give one to a crystal that really has none."], "caution": "Some of these results are doubtful; see the notes after them.", "values": {"conductivity_W_per_m_K": null}, "structure": {"cell": {"a": 5.586, "b": 5.672, "c": 9.612, "beta": 125.11}, "sites": [["La", "4e", 0.2369, 0.0471, 0.7486], ["Zn", "2a", 0, 0, 0], ["Rh", "2d", 0.5, 0, 0.5], ["O", "4e", 0.1604, 0.2066, 0.4527], ["O", "4e", 0.2572, 0.7153, 0.4559], ["O", "4e", 0.3394, 0.0186, 0.2549]], "relaxed_in": "r²SCAN", "starting_structure": "a measured one from the Crystallography Open Database"}, "ground_state": {"method": "r²SCAN", "program": "dft", "energy_above_hull_meV_per_atom": 0, "magnetic_order": "ferromagnetic", "kind_of_order_is_decided_in_this_method": false}, "notes_on_the_results": {"notes": ["The conductivity isn't settled, since the fitted force constants miss the cubic forces by 26.3%, where the limit is 25%. That is a failure of the fit, which in a magnet or a metal can come of the electrons changing their state as the atoms move.", "The solution itself came to 1.91 W/(m K), as a mean over directions. That and the figures below may be far off, and count as no values. The force constants were fitted to the forces in 70 randomly displaced supercells, without the long-range forces of Born charges, which need a gap.", "By direction, the solution came to 1.96 W/(m K) along a, 1.64 along b and 2.04 along c, and its principal values are 1.64, 1.95 and 2.14. The lowest lies along b.", "The forces are those of the ferromagnetic state that was calculated, at 0 K. Heat that the spins carry is left out, and so is their scattering of phonons. That scattering would lower the lattice's part, above all where the spins are disordered. In r²SCAN the crystal has no gap, or one of under 0.1 eV. Heat that electrons carry, which is most of a good metal's, is left out, and so is their scattering of phonons. In our test, InAs, InSb and black phosphorus, whose calculated gaps are under 0.1 eV, came within 13% of their measured conductivities. Cu, TiC and θ-TaN came within 15% of the lattice's part in published calculations that have that scattering, but W was 4 times as high. Al was about 2 to 3.5 times as high as published even without it. TiN, HfN, TaC and NbC, which were checked for their high values, were 4 to 9 times as high as published lattice parts.", "The heat capacity is 3.16 MJ/(m³ K). In displacements as large as classical thermal motion's, the cubic forces are 24% of the harmonic ones. The strongest bonds set that figure, which says little of a loosely held atom. Over all the modes, most of which carry little heat, the phonons' widths are on average 6.9% of their frequencies. Four-phonon collisions make 11% of the scattering of those that carry the heat.", "Half of the heat is carried by phonons below 52 cm⁻¹, and nine tenths below 172, in a spectrum that reaches 644. Half is carried by free paths of over 13 nm, in modes that hold 0.49% of the heat capacity. Half is carried by phonons that are faster than 2.6 km/s, and half by those that live longer than 4.5 ps. These medians follow whichever modes still carry the heat, so more scattering can raise them.", "By frequency, in steps of 50 cm⁻¹ from zero, the shares of the heat are 48, 32, 6, 6, 1, 1 and 1%, with 5% above 350. By branch, counted from the lowest at each wavevector, the first 6 carry 22, 26, 25, 3, 3 and 1%, and the other 54 together 20%.", "These are the 8 modes with the largest shares of the heat on this mesh of 315 wavevectors, each with its number of equivalent wavevectors, its frequency, speed and lifetime, and their joint share: branch 3 at q = (1/9, 0, −1/5), ×2, 44 cm⁻¹, 5.5 km/s, 13 ps, 4.8%; branch 3 at q = (1/9, 0, 0), ×2, 46 cm⁻¹, 5.4 km/s, 12 ps, 4.6%; branch 3 at q = (0, 0, 1/5), ×2, 49 cm⁻¹, 5.5 km/s, 6.9 ps, 2.9%; branch 1 at q = (0, 0, 1/5), ×2, 25 cm⁻¹, 2.9 km/s, 23 ps, 2.7%; branch 3 at q = (0, 1/7, 1/5), ×4, 66 cm⁻¹, 4.7 km/s, 4.8 ps, 2.6%; branch 3 at q = (1/9, 1/7, −1/5), ×4, 62 cm⁻¹, 4.9 km/s, 4.4 ps, 2.5%; branch 3 at q = (1/9, 1/7, 0), ×4, 63 cm⁻¹, 4.7 km/s, 4.6 ps, 2.5%; branch 2 at q = (0, 1/7, 0), ×2, 27 cm⁻¹, 3.1 km/s, 15 ps, 2.3%. The modes nearest Γ also stand for the longer waves that the mesh misses, so their shares, and those of the lowest frequencies, depend on the mesh.", "It would be 9% higher without four-phonon scattering, the same with one isotope of each element, and the same by relaxation times. Tunnelling between modes gives 29% of it, or 0.55 W/(m K), which is left out of the shares of the heat above. Our own correction for the longest sound waves, which phono3py's mesh samples poorly, gives 13% of the conductivity. In grains of 100 nm, whose walls scatter every phonon, it is 1.67 W/(m K), or 87% as much. Of the heat in those grains, tunnelling aside, half is carried below 61 cm⁻¹ and nine tenths below 195, and the lowest three branches carry 68%. With the bulk crystal's tunnelling, the conductivity within such a grain is 1.68 W/(m K) along a, 1.48 along b and 1.76 along c. Tunnelling isn't calculated again for the mean values without four-phonon scattering, with one isotope of each element and in grains, but is held at 0.55 W/(m K).", "By the fitted force constants, the lowest optical mode at Γ is 77 cm⁻¹, with 85% of its kinetic energy on La; and the lowest mode of the waves that double the cell, at q = (0, 0, 1/2), is 58 cm⁻¹, with 62% of its kinetic energy on La, 14% on O, 13% on Rh and 11% on Zn.", "At 600 K its phonons are strongly damped. Heat then also shifts their frequencies, which is left out, and can change the value by a third or more.", "A separate calculation of its harmonic spectrum, by frozen waves, found no imaginary mode at its own wavevectors.", "The remaining notes are on the crystal's structure and ground state.", "The magnetic order is undecided, since the lowest states are too close to rank with confidence.", "The gap depends on the order: in r²SCAN and on the same k-points, another state, with opposed spins and no net moment, has a gap of 0.30 eV.", "Without a U, the gap in r²SCAN of a compound with moments on an open d shell can be several times too narrow.", "The ground state leaves out spin–orbit coupling, which is strong on Rh, and can change or remove the moments, and with them the order and any gap."]}, "run_times": {"this_property": ["Drawing of randomly displaced supercells: 2 s on 4 vCPUs (AMD EPYC).", "r²SCAN single point, 74 runs (spin-polarised): from 65 s (60 atoms, 3×3×3 k-mesh) to 5.4 min (100 atoms, 36 k-points) on 16 vCPUs (AMD EPYC), summing to 3.3 h.", "phono3py and FourPhonon, phonon Boltzmann transport with three-phonon scattering and randomly sampled four-phonon processes, after a fit of force constants to given forces (20 atoms, 315 three-phonon q-points): 5.1 min on 16 vCPUs (AMD EPYC).", "Together these used 55 vCPU-hours."]}}